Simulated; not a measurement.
{"formula": "Sc2FeGe2", "space_group": "C2/m", "property": "band gap", "method": {"name": "HSE06, without phonons or spin–orbit coupling", "program": "dft", "known_error": "In our tests HSE06 closed several narrow gaps, of up to 0.3 eV, and an optical one of 0.75 eV. A zero can also be false where the real crystal has a lower symmetry."}, "notes": ["The remaining notes are on the crystal's structure and ground state.", "r²SCAN puts the magnetic metals Cr, Fe and Co too low in energy beside many of their compounds, so one that has been made can seem unstable, most of all where that element is among its competing phases.", "r²SCAN can give a metal moments that are too large, or that the real one lacks, and can choose the wrong order."], "caution": "The crystal's structure or ground state is in some doubt; see the notes after the results.", "values": {"band_gap_eV": 0.0}, "structure": {"cell": {"a": 10.109, "b": 4.048, "c": 9.659, "beta": 117.89}, "sites": [["Sc", "4i", 0.0045, 0, 0.3296], ["Sc", "4i", 0.1838, 0, 0.1058], ["Fe", "4i", 0.2784, 0, 0.6371], ["Ge", "4i", 0.3538, 0, 0.4291], ["Ge", "4i", 0.4802, 0, 0.1217]], "relaxed_in": "r²SCAN", "starting_structure": "a calculated one, made by putting other elements into a structure from the Materials Project or the Crystallography Open Database and relaxing it with the learned potential PET-OMat"}, "ground_state": {"method": "r²SCAN", "program": "dft", "energy_above_hull_meV_per_atom": 38, "band_gap_eV": 0.0, "magnetic_order": "antiferromagnetic"}, "notes_on_the_results": {"notes": ["The remaining notes are on the crystal's structure and ground state.", "In its magnetic order, a distortion strains the crystal by up to 0.2% and shifts atoms by up to 0.04 Å, which is averaged out in the structure that is given."]}, "run_times": {"this_property": ["HSE06 single point with band energies (20 atoms, 56 k-points, bands at 13 k-points, spin-polarised): 2.2 min on 32 vCPUs (AMD EPYC).", "HSE06 single point (20 atoms, 56 k-points, spin-polarised): 87 s on 32 vCPUs (AMD EPYC).", "Together these used 2.0 vCPU-hours."]}}